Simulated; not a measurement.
{"formula": "TiNb2", "space_group": "I4/mmm", "property": "Bader charges", "method": {"name": "r²SCAN, with Bader's analysis of the density", "program": "our DFT code", "known_error": "In our tests on over 100 crystals, our DFT code's and VASP's mean charges of an element differed by 0.01 e in the median, and by about 0.3 e at most, in perchlorates, where our DFT code's match a calculation with all the electrons."}, "notes": ["A Bader charge is not an oxidation state: in a salt it's usually smaller, and in an alloy it also counts how the atoms share the space.", "Our own script averages the atoms' charges, and gives any maximum of the density on a bond between two like atoms of a non-metal or metalloid to those atoms.", "Electrons between the atoms, as in an electride, count as an atom's unless the density has a maximum there."], "structure": {"cell": {"a": 3.308, "c": 9.693}, "sites": [["Ti", "2a", 0, 0, 0], ["Nb", "4e", 0, 0, 0.3282]], "relaxed_in": "r²SCAN", "starting_structure": "a calculated one from the Alexandria database"}, "values": {"mean_charges_e": {"Ti": 0.81, "Nb": -0.4}, "mean_basin_volumes_Å3": {"Ti": 12.8, "Nb": 20.1}}, "ground_state": {"method": "r²SCAN", "program": "our DFT code", "energy_above_hull_meV_per_atom": 55, "magnetic_order": "none"}, "run_times": {"this_property": ["Our DFT code, r²SCAN single point with Bader charges (3 atoms, 4,000 k-points): 14 s on 4 vCPUs (AMD EPYC)."]}}